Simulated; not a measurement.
{"formula": "Ti", "space_group": "Fmmm", "property": "plasma frequency and Fermi velocity", "method": {"name": "r²SCAN", "program": "The DFT code and BoltzTraP2 26.3.1", "known_error": "In our tests on 28 metals, its plasma frequencies missed the measured ones by 13% in the median and were mostly too high, most of all in the magnets Fe and FeSn, at 1.7 and 2.6 times the measured."}, "notes": ["BoltzTraP2 interpolated the bands from 884 irreducible k-points. The sums over the Fermi surface are at 300 K, without spin–orbit coupling. The plasma frequency is Drude's, unscreened. All electrons are taken to have one mean free path λ, which isn't calculated. Correlations that make electrons heavier are left out.", "These are the figures of the magnetic order that is given, and can change much with that order.", "The remaining notes are on the crystal's structure and ground state.", "A non-collinear magnetic order, of which none was calculated, may be lower.", "r²SCAN can give a metal moments that are too large, or that the real one lacks, and can choose the wrong order."], "caution": "The crystal's structure or ground state is in some doubt; see the notes after the results.", "values": {"plasma_frequency_eV": 4.75, "rms_fermi_velocity_1e5_m_per_s": 3.69, "resistivity_times_mean_free_path_1e-16_ohm_m2": 8.39, "lowest_plasma_frequency_eV": 4.36, "highest_plasma_frequency_eV": 5.25, "resistivity_times_mean_free_path_along_best_axis_1e-16_ohm_m2": 6.76, "resistivity_times_mean_free_path_along_worst_axis_1e-16_ohm_m2": 9.64}, "measured": ["Measured on Ti (P63/mmc): plasma energy 2.52 eV (Drude fit by eye to infrared optical constants)."], "structure": {"cell": {"a": 3.406, "b": 4.308, "c": 4.805}, "sites": [["Ti", "4a", 0, 0, 0]], "relaxed_in": "r²SCAN", "starting_structure": "a calculated one from the Materials Project"}, "ground_state": {"method": "r²SCAN", "program": "dft", "energy_above_hull_meV_per_atom": 81, "magnetic_order": "antiferromagnetic"}, "notes_on_the_results": {"notes": ["The plasma frequency is 5.25 eV along a, 4.60 along b and 4.36 along c, with a root mean square of 4.75.", "The resistivity times λ is 6.76 × 10⁻¹⁶ Ω m² along a, 9.43 along b and 9.64 along c, with a harmonic mean of 8.39.", "The remaining notes are on the crystal's structure and ground state.", "The crystal's relaxation began in space group Im-3m with 1 atom in the primitive cell, and didn't keep that symmetry.", "The crystal lies 81 meV per atom above another structure of this formula, one from the Materials Project in space group P6/mmm.", "Against the structure on which the magnetic orders were first compared, the lowest one's relaxation strains the crystal by up to 7.8%."]}, "run_times": {"this_property": ["r²SCAN single point with band energies, 2 runs (2 atoms, 5,488 k-points, spin-polarised): 21 s (bands at 320 k-points) and 22 s (bands at 339 k-points) on 4 vCPUs (AMD EPYC).", "r²SCAN single point with band energies (2 atoms, 5,488 k-points, bands at 884 k-points, spin-polarised): 14 s on 16 vCPUs (Intel Xeon).", "BoltzTraP2, band interpolation and Boltzmann transport, 2 runs (2 atoms, 8 bands): 10 s (339 irreducible k-points) and 12 s (884 irreducible k-points) on 4 vCPUs (AMD EPYC).", "Together these used 8.1 vCPU-minutes."]}}